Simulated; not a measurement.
{"formula": "VMnRuZn", "space_group": "F-43m", "property": "Bader charges", "method": {"name": "r²SCAN, with Bader's analysis of the density", "program": "our DFT code", "known_error": "In our tests on over 100 crystals, our DFT code's and VASP's mean charges of an element differed by 0.01 e in the median, and by about 0.3 e at most, in perchlorates, where our DFT code's match a calculation with all the electrons."}, "notes": ["A Bader charge is not an oxidation state: in a salt it's usually smaller, and in an alloy it also counts how the atoms share the space.", "Our own script averages the atoms' charges, and gives any maximum of the density on a bond between two like atoms of a non-metal or metalloid to those atoms.", "Electrons between the atoms, as in an electride, count as an atom's unless the density has a maximum there.", "The remaining notes are on the crystal's structure and ground state.", "r²SCAN can give a metal moments that are too large, or that the real one lacks, and can choose the wrong order."], "values": {"mean_charges_e": {"V": 0.91, "Mn": 0.22, "Ru": -1.09, "Zn": -0.04}, "mean_basin_volumes_Å3": {"V": 10.4, "Mn": 12.4, "Ru": 18.5, "Zn": 12.1}}, "structure": {"cell": {"a": 5.978}, "sites": [["V", "4a", 0, 0, 0], ["Mn", "4c", 0.25, 0.25, 0.25], ["Ru", "4d", 0.75, 0.75, 0.75], ["Zn", "4b", 0.5, 0.5, 0.5]], "relaxed_in": "r²SCAN", "starting_structure": "a calculated one from the Open Quantum Materials Database"}, "ground_state": {"method": "r²SCAN", "program": "our DFT code", "energy_above_hull_meV_per_atom": 65, "magnetic_order": "ferrimagnetic"}, "run_times": {"this_property": ["Our DFT code, r²SCAN single point with Bader charges (4 atoms, 16×16×16 k-mesh, spin-polarised): 98 s on 4 vCPUs (Intel Xeon)."]}}